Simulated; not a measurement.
{"film": "amorphous In–Ga–Zn oxide (In:Ga:Zn = 4:1:1)", "defect": "two H in an oxygen vacancy", "method": "Plane-wave PAW DFT in VASP 6.6.1, with the potentials In_d, Ga_d_GW, Zn, O and H, at 450 eV, in a periodic amorphous cell of about 72 metal atoms, made self-consistent at the one k-point (¼, ¼, ¼). Each run begins with a rough one in PBEsol, which in a charged cell gives a BRMIX warning, as it starts from neutral atoms. Every run is a single point at a structure that r²SCAN relaxed in our DFT code, in a cell that a learned potential had quenched. A defect's structure is a minimum from a search about one site. It needn't be the lowest there, nor its charge the stable one. The cell has one defect for about 100 O, and a uniform background cancels any charge. Its O are matched to the perfect film's by the least movement, which also names any vacant site, and a distance from the defect is from the nearest of that site and its H. r²SCAN and LAK are meta-GGAs, and HSE06 is a screened hybrid. A shift is a core electron's binding energy, as XPS sees it, less its element's mean in the perfect cell. An initial-state shift has no hole, and is that of the depth of r²SCAN's 1s level, for the metals too. A shift with the hole comes from the cost in total energy of taking an electron from one atom's O 1s, In 3d, Ga 2p or Zn 2p shell and out of the cell, while the valence electrons relax, without spin, and the atoms and the other core electrons are held. That cost less the 1s level's depth is set against its mean over eight O, or two atoms of that metal, drawn at random from the perfect cell, and the difference is added to the initial-state shift. A defect's cell is aligned with the perfect one on the levels of the half of the atoms that lie furthest from the defect. The atoms described are any hydroxyl's O, the nearest metal to any H on metal and, where electrons are trapped, the nearby metal or pair of metals whose spheres gain most s electrons in r²SCAN. Beside an H, those must also match the metals that hold the electrons in our DFT code. If that leaves no O or no metal, the most changed one is added, which is that within 4 Å whose 1s level the defect moves most, up or down. In, Ga and Zn count as bonded to O within 2.65, 2.35 and 2.5 Å, and to H within 2.45, 2.2 and 2.25, and H to O within 1.3.", "film's_making": "The film is modelled by 7 cubic, periodic and stoichiometric cells of 174 atoms, with no surface and no hydrogen of their own. A learned potential cooled each from a melt, at 10 K/ps from 1,900 to 700 K, at no pressure. 1 more of this film's cells was dropped for beginning to crystallise. r²SCAN relaxed the cells to zero pressure, though a cube keeps a shear stress of about 1 GPa, and aged them: it put a vacancy (neutral, and +2) or a proton at each O, or a hydride beside each metal atom, relaxed, undid that and relaxed again, and kept any form that was over 0.04 eV lower with no O–O or metal–metal bond. A wider search can still find lower ones. A sputtered or ALD film isn't made so, and its structure may differ.", "known_errors": "An initial-state shift can have the wrong sign beside a defect: in our first 450 or so defects, r²SCAN's hole added 0.4 to 1.0 eV at a hydroxyl, and took 0.3 to 1.0 eV from a metal with trapped electrons, 0.2 ± 0.1 from a hydride's metal and 0.1 ± 0.2 from an O beside a vacancy. Beside a charged defect that was alone, with no free carriers, the shifts would be roughly 0.2 eV higher for each positive charge and lower for each negative one, which can be 100% of them, and that isn't added. The few drawn atoms leave the zero of the shifts with a hole unsure by about 0.04 eV, or 8% of a shift of 0.5 eV. In five defects' cells, a cutoff of 600 eV or four k-points moved r²SCAN's shifts by at most 0.01 eV, or 2% of their mean size. Between gases, such shifts were within about 5% of those of PySCF with all electrons, though each metal had only two or three gases. No larger cell was tried, and no second code has repeated a film.", "lab_check": "Against hydroxyls' measured O 1s shifts in eight crystalline hydroxides and oxyhydroxides, r²SCAN's were 14% (0.16 eV) off on average, mostly too small, which passes our bar of 25%. LAK's and HSE06's were 12% off. In amorphous InGaZnO₄, ZnGa₂O₄ and ZnAl₂O₄, seven separations of O 1s from a metal's line, less the same in that metal's own oxide, were 92% (0.23 eV) off in r²SCAN, which misses that bar, though the sources themselves scatter by 0.1 to 0.3 eV. The shifts of metal–metal bonds in GaSe and InSe had the right sign and were 33% too small, but are too few for a test. No shift at a vacancy or a hydride was checked.", "series": "XPS shifts: pairs of H in oxygen vacancies in amorphous In–Ga–Zn oxide (In:Ga:Zn = 4:1:1)", "cell": {"name": "cell 3, site 166", "atoms_with_no_defect": "In48 Ga12 Zn12 O102", "side_Å": 13.18, "film's_density_g/cm³": 6.37}, "charge": "0", "hydrogen_is": "two H on metals", "metals_about_the_vacant_site_in_the_perfect_film": "In2GaZn", "atoms_within_4_Å_of_the_defect_or_described_below,_by_their_numbers_in_this_cell,_xyz_in_Å": "the vacant site: 1.00 -0.88 -1.72; H 173: 0.00 0.00 0.00; H 174: 1.01 -0.86 -2.12; Ga 54: 0.62 0.50 -3.11; Zn 69: -1.06 -1.27 -0.56; In 27: 0.49 1.40 1.19; In 20: 0.47 -2.54 -3.31; O 118: 2.23 1.24 -2.37; In 6: 3.10 0.12 -0.85; O 91: 0.28 -0.75 -4.62; O 108: -0.48 -2.33 1.09; O 81: -1.38 -1.88 -2.47; O 170: -1.03 0.91 -2.29; O 154: -1.71 1.83 1.07; O 92: 2.41 -2.29 -4.07; O 78: 2.68 -1.65 0.41; O 102: 0.70 0.05 2.76; O 86: 0.59 -3.74 -1.63; O 130: -2.87 -0.50 -0.55; In 43: -1.29 2.47 -1.00; Ga 51: -0.54 -1.31 2.63; O 112: 2.63 1.09 0.92; O 77: 0.58 3.01 -0.13; O 139: 4.05 -1.44 -1.95; In 8: 1.22 -3.33 0.39; O 169: 0.51 1.81 -4.49; Zn 71: 2.84 -0.61 2.14; In 15: -3.34 0.39 1.34; O 122: -2.36 -0.98 2.66; In 3: 2.20 -0.88 -5.75; Ga 50: 4.09 -2.72 -3.45; In 42: -2.75 -0.24 -2.82", "atoms": [{"line": "O 1s of atom 102", "is": "the most changed O within 4 Å", "neighbours_(and_how_many_O_each_metal_has)": "Ga at 1.84 Å (4 O), In at 2.08 Å (5 O), In at 2.14 Å (5 O), Zn at 2.32 Å (5 O)", "from_the_defect_Å": 2.85, "in_the_perfect_film": "Ga at 1.84 Å (4 O), In at 2.05 Å (5 O), In at 2.06 Å (6 O)", "moved_from_there_Å": 0.85, "initial-state_shift_in_r²SCAN_eV": 0.66, "of_which_the_change_from_the_perfect_film_eV": 0.54, "shift_with_the_hole_eV": {"r²SCAN": 0.76, "LAK": 0.76, "HSE06": 0.78}}, {"line": "Zn 2p of atom 69", "is": "the nearest metal to an H on metal", "neighbours": "O at 1.96, 2.04 and 2.04 Å; H at 1.75 Å; nearest metal In at 3.01 Å", "from_the_defect_Å": 1.75, "in_the_perfect_film": "O at 2.00, 2.01, 2.07, 2.11 and 2.16 Å; nearest metal In at 2.81 Å", "moved_from_there_Å": 0.54, "initial-state_shift_in_r²SCAN_eV": 0.68, "of_which_the_change_from_the_perfect_film_eV": 0.62, "shift_with_the_hole_eV": {"r²SCAN": 0.37, "LAK": 0.37, "HSE06": 0.4}}, {"line": "Ga 2p of atom 54", "is": "the nearest metal to an H on metal", "neighbours": "O at 1.88, 1.91, 1.92 and 1.99 Å; H at 1.72 Å; nearest metal In at 3.05 Å", "from_the_defect_Å": 1.72, "in_the_perfect_film": "O at 1.90, 1.91, 1.93, 1.96 and 2.00 Å; nearest metal Zn at 3.00 Å", "moved_from_there_Å": 0.12, "initial-state_shift_in_r²SCAN_eV": 0.02, "of_which_the_change_from_the_perfect_film_eV": 0.14, "shift_with_the_hole_eV": {"r²SCAN": -0.15, "LAK": -0.17, "HSE06": -0.14}}], "other_atoms_within_4_Å": {"columns": "the atom (and its neighbours), its distance from the defect in Å, its initial-state shift in r²SCAN, and the change in that from the perfect film, in eV", "rows": ["In 27 (5 O and 1 H, was 6 O) 1.90 0.12 -0.16", "In 20 (5 O and 1 H, was 6 O) 2.13 -0.07 0.34", "O 118 (In2Ga) 2.44 0.26 0.19", "In 6 (5 O, was 6 O) 2.49 0.23 0.37", "O 91 (In3Ga) 2.61 -0.03 0.06", "O 108 (In2GaZn) 2.61 0.62 0.06", "O 81 (In2Zn2) 2.63 0.12 0.21", "O 170 (In2Ga, was In2GaZn) 2.67 -0.12 -0.39", "O 154 (In3Ga) 2.73 0.78 0.03", "O 92 (In2Ga, was In3Ga) 2.80 -0.23 -0.12", "O 78 (In3Zn) 2.82 0.25 0.09", "O 86 (In2Ga) 2.89 -0.35 0.07", "O 130 (In3Zn) 2.96 0.03 0.08", "In 43 (5 O) 2.96 0.14 0.03", "Ga 51 (4 O) 2.99 0.10 0.08", "O 112 (In3Zn) 2.99 0.06 -0.07", "O 77 (In4, was In3) 3.07 -0.24 -0.09", "O 139 (In3Ga) 3.10 0.16 0.18", "In 8 (5 O) 3.24 -0.17 -0.37", "O 169 (In2Ga2) 3.60 -0.06 0.05", "Zn 71 (5 O) 3.61 -0.01 -0.06", "In 15 (6 O) 3.62 -0.17 -0.05", "O 122 (In3Ga) 3.68 0.00 -0.04", "In 3 (6 O) 3.82 0.04 0.07", "Ga 50 (5 O) 3.84 -0.07 0.01", "In 42 (6 O) 3.88 -0.14 -0.06"]}, "initial-state_shifts_in_r²SCAN_of_the_cell's_101_O": {"mean_change_from_the_perfect_film_of_the_16_within_4_Å_eV": 0.05, "greatest_eV": {"here": 0.89, "at_the_same_sites_in_the_perfect_film": 0.9}, "number_over_+0.8_eV": {"here": 2, "at_the_same_sites_in_the_perfect_film": 2}}, "mean_seconds_for_one_hole_on_16_vCPUs,_with_the_last_two_starting_from_r²SCAN's_orbitals": {"the start in PBEsol": 284, "r²SCAN": 486, "LAK": 701, "HSE06": 2790}, "run_times": ["r²SCAN ground state, with core levels and field gradients, in VASP, 2 runs (174 to 175 atoms): 561 to 566 s each on 16 vCPUs (AMD EPYC, Intel Xeon).", "single points with a core hole in r²SCAN, then LAK, then HSE06, in VASP, 3 runs (175 atoms): 3,876 to 4,633 s each on 16 vCPUs (AMD EPYC).", "LAK ground state, with core levels and field gradients, in VASP (175 atoms): 853 s on 16 vCPUs (AMD EPYC).", "HSE06 ground state, with core levels and field gradients, in VASP (175 atoms): 2,870 s on 16 vCPUs (Intel Xeon)."]}